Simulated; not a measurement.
{"formula": "YSi", "space_group": "Pnma", "property": "optical response and colour of a metal", "method": {"name": "r²SCAN", "program": "dft", "known_error": "In our tests on 21 metals, its reflectance near 633 nm missed the measured one by 4 percentage points in the median, but by 19 to 28 in copper, TiN and AuAl₂, and in an earlier test by 38 in VN."}, "notes": ["The spectrum is that of independent particles, without local fields or spin–orbit coupling. The free electrons' damping isn't calculated, but taken as 0.1 eV. The transitions between bands are smeared by 0.1 eV, and their lifetimes, which would smooth peaks and dips, are left out.", "A reflectance is a flat surface's at normal incidence, and the colour is that of its mirror reflection in daylight. They and ε are means over polarisations. The film is free-standing and has that mean ε, and the sunlight is AM1.5G. The sphere is far smaller than the wavelength, and a value for a range is a mean over photon energy. The dip is the lowest clear local minimum from 390 to 750 nm, and its place is only rough.", "The lowest plasmon is taken as the first energy at which ε₁ rises through zero with an ε₂ under 2, or under 5 if that zero is sharp. The strongest peak of energy loss can lie far higher. Over 8 eV ε₁ often grazes zero, so the plasmon can be many eV wide, and another zero could have counted. Its energy hasn't been tested against measurement."], "values": {"unscreened_plasma_energy_of_free_electrons_eV": 3.59, "least_unscreened_plasma_energy_over_polarisations_eV": 2.32, "polarisation_of_plasmon_and_onset": "along b", "lowest_plasmon_eV": 14.88, "interband_onset_eV": null, "reflectance_percent": {"450 nm": 45, "550 nm": 42, "633 nm": 42, "650 nm": 43}, "permittivity_at_633_nm": {"ε1": 7.0, "ε2": 13}, "dip_in_reflectance": {"wavelength_nm": 610, "reflectance_percent": 41}, "interband_ε2": {"0.5 eV": 13, "0.75 eV": 24, "1 eV": 22, "1.25 eV": 15, "1.5 eV": 14, "2 eV": 13, "3 eV": 14, "5 eV": 9.6}, "colour_CIELAB": {"L*": 71, "a*": 0, "b*": -3, "C*": 3}, "sunlight_absorbed_by_an_opaque_piece_percent": 52, "daylight_through_a_10_nm_film_percent": 31, "width_of_hyperbolic_range_eV": 0.18, "absorption_of_a_small_sphere_in_water_um2_per_um3": {"400 to 700 nm": 13, "700 to 1350 nm": 6.8}, "mean_interband_ε2_from_800_to_2500_nm": 18}, "structure": {"cell": {"a": 7.922, "b": 3.841, "c": 5.707}, "sites": [["Y", "4c", 0.1793, 0.25, 0.115], ["Si", "4c", 0.0375, 0.25, 0.6277]], "relaxed_in": "r²SCAN", "starting_structure": "a calculated one from the Alexandria database"}, "ground_state": {"method": "r²SCAN", "program": "dft", "energy_above_hull_meV_per_atom": 0, "magnetic_order": "none"}, "notes_on_the_results": {"notes": ["The free electrons' plasma energy is 3.59 eV (2.3 along a, 5.1 along b and 2.6 along c). The plasmon is given for light polarised along b, where the crystal conducts best. That polarisation's ε₁ first rises through zero at 1.67 eV, but with an ε₂ of 14 that is too damped to count as a plasmon. The lowest zero that is sharp, or has little loss, is the plasmon at 14.88 eV.", "Up to 8 eV, the mean ε₂ of the transitions between bands has a local peak of 27 at 0.9 eV. For light polarised along b, the ε₂ of the transitions between bands is already over 1 at 0.3 eV, the lowest energy that is looked at, so no onset is given. A clear window, in which it stays under 1 just above the plasmon, is looked for only where the plasmon lies under 5 eV.", "At 633 nm, depending on the polarisation, it reflects 44% along a, 39% along b and 43% along c, a contrast of 5 points.", "The absorption of a small sphere of it in water has no strong, clear peak between 0.5 and 5 eV, but rises to 49 μm² per μm³ by 5 eV. The sphere's plasmon needs ε₁ near −3.5 and a small ε₂.", "From 0.53 eV to 0.71 eV the crystal is hyperbolic: ε₁ is negative for one polarisation and positive for another, and in both larger in size than ε₂. The loss matters least at 0.63 eV, where ε is 19 + 14i along a, −48 + 22i along b and 29 + 27i along c. Its lower end is set by the positive ε₁, and just beyond it ε is 20 + 21i along c. Its upper end is set by the positive ε₁, and just beyond it ε is 21 + 21i along a."]}, "run_times": {"this_property": ["r²SCAN single point with independent-particle optics (8 atoms, 360 k-points, 70 empty bands): 5.4 min on 4 vCPUs (AMD EPYC)."]}}